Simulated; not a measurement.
{"formula": "Ca2Ag2Au15", "space_group": "R-3m", "property": "Bader charges", "method": {"name": "r²SCAN, with Bader's analysis of the density", "program": "our DFT code", "known_error": "In our tests on over 100 crystals, our DFT code's and VASP's mean charges of an element differed by 0.01 e in the median, and by about 0.3 e at most, in perchlorates, where our DFT code's match a calculation with all the electrons."}, "notes": ["Sites are numbered by element in the order of the structure's list, and are given only where an element's atoms differ by 0.05 e or more.", "A Bader charge is not an oxidation state: in a salt it's usually smaller, and in an alloy it also counts how the atoms share the space.", "Our own script averages the atoms' charges, and gives any maximum of the density on a bond between two like atoms of a non-metal or metalloid to those atoms.", "Electrons between the atoms, as in an electride, count as an atom's unless the density has a maximum there.", "The values leave out spin–orbit coupling."], "values": {"mean_charges_e": {"Ca": 1.54, "Ag": 0.2, "Au": -0.23}, "charges_of_unlike_sites_e": {"Au1": -0.18, "Au2": -0.25, "Au3": -0.24}, "mean_basin_volumes_Å3": {"Ca": 14.8, "Ag": 18.1, "Au": 20.4}}, "structure": {"cell": {"a": 9.545, "c": 14.143}, "sites": [["Ca", "6c", 0, 0, 0.3445], ["Ag", "6c", 0, 0, 0.0979], ["Au", "9d", 0.5, 0, 0.5], ["Au", "18f", 0.3079, 0, 0], ["Au", "18h", 0.1643, 0.8357, 0.4859]], "relaxed_in": "r²SCAN", "starting_structure": "a calculated one from the Alexandria database"}, "ground_state": {"method": "r²SCAN", "program": "our DFT code", "energy_above_hull_meV_per_atom": 27, "magnetic_order": "none"}, "run_times": {"this_property": ["Our DFT code, r²SCAN single point with Bader charges (19 atoms, 256 k-points): 24 s on 16 vCPUs (Intel Xeon)."]}}